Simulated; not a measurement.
{"formula": "InVF6", "space_group": "Fm-3m", "property": "phonon spectrum", "method": {"name": "harmonic phonons by finite displacements in r²SCAN+U", "program": "Our DFT code for the forces and phonopy 4.13 for the interpolation, with our own scripts for the force constants and sums", "known_error": "In our tests of r²SCAN, 11 of 136 crystals with a measured structure had an imaginary mode, and in 7 crystals whose lowest mode was at 20i to 73i cm⁻¹, VASP's lay within 9 cm⁻¹ of it."}, "notes": ["The force constants are from frozen waves at 4 distinct wavevectors, on a superlattice that is at least 11 Å across.", "Its magnetic state has less symmetry than its space group, as has any distortion that comes with it, which can split modes, and where it makes two kinds of one named point, the softer is listed.", "The LO–TO splitting is from Born charges and ε∞ found by perturbation theory in our DFT code with PBEsol+U, on the crystal as relaxed in PBEsol+U, with a U of 2.4 eV on V, so the longitudinal modes and the highest frequency are less sure than the rest.", "The zone's boundary is listed only where a wave doubles the cell.", "The dispersion's lines are in the reciprocal axes of the conventional cell, and run from Γ up to the wave that doubles the primitive cell. A point with * is interpolated, which is least sure for the lowest branches, and can make a real mode imaginary. At ζ = 0 the longitudinal modes have their shift for that direction. The moments make some equivalent directions unlike. Each line is only one of those, and its indices don't say which.", "A negative frequency is an imaginary one.", "The remaining notes are on the crystal's structure and ground state.", "In our tests on five chlorides and bromides, the gap in r²SCAN with a U was up to 1.5 eV too narrow. We have tested no fluoride, whose gap may be several eV too narrow.", "r²SCAN+U can choose the wrong magnetic order, or give one to a crystal that really has none."], "caution": "Some of these results are doubtful; see the notes after them.", "values": {"has_imaginary_modes": true, "most_imaginary_frequency_cm-1": -59, "most_imaginary_at": "Γ", "highest_frequency_cm-1": 682, "optical_frequencies_at_gamma_cm-1": [-59, -54, -54, 139, 139, 162, 182, 186, 186, 230, 230, 233, 329, 342, 342, 380, 380, 542, 547, 547, 666], "frequencies_at_zone_boundary_cm-1": {"X": [-55, 58, 64, 104, 129, 132, 147, 161, 170, 171, 175, 176, 176, 178, 236, 344, 352, 371, 372, 542, 546, 546, 587, 635], "L": [65, 74, 74, 104, 104, 138, 176, 178, 178, 179, 179, 181, 207, 207, 248, 302, 302, 319, 458, 458, 496, 496, 658, 679]}, "dispersion_cm-1": {"(ζ, 0, 0)": {"ζ = 0": [-59, -54, -54, 0, 0, 0, 139, 139, 162, 184, 186, 230, 230, 232, 233, 330, 342, 343, 380, 380, 544, 547, 644, 666], "ζ = 1/4*": [-56, -35, -30, 24, 24, 86, 140, 141, 162, 183, 185, 225, 227, 231, 232, 318, 337, 344, 378, 405, 544, 547, 638, 668], "ζ = 1/2*": [-55, 43, 44, 67, 68, 142, 144, 147, 163, 180, 182, 205, 212, 213, 233, 315, 342, 348, 375, 454, 543, 547, 623, 665], "ζ = 3/4*": [-55, 54, 59, 110, 111, 141, 145, 155, 165, 172, 174, 176, 193, 194, 235, 342, 351, 352, 373, 511, 543, 546, 603, 649], "ζ = 1": [-55, 58, 64, 104, 129, 132, 147, 161, 170, 171, 175, 176, 176, 178, 236, 344, 352, 371, 372, 542, 546, 546, 587, 635]}, "(ζ, ζ, 0)": {"ζ = 0": [-59, -54, -54, 0, 0, 0, 139, 139, 162, 185, 186, 230, 230, 232, 233, 331, 342, 343, 380, 380, 545, 547, 640, 666], "ζ = 1/4*": [-41, -22, 22, 30, 78, 95, 138, 148, 159, 183, 189, 216, 225, 229, 236, 317, 321, 345, 392, 414, 531, 545, 643, 670], "ζ = 1/2*": [56, 61, 71, 78, 112, 144, 144, 156, 175, 178, 182, 191, 210, 218, 230, 299, 314, 356, 426, 458, 496, 544, 645, 666], "ζ = 3/4*": [23, 89, 97, 104, 112, 119, 152, 157, 163, 168, 176, 188, 189, 200, 225, 327, 333, 366, 410, 486, 528, 545, 632, 641], "ζ = 1": [-55, 58, 64, 104, 129, 132, 147, 161, 170, 171, 175, 176, 176, 178, 236, 344, 352, 371, 372, 542, 546, 546, 587, 635]}, "(ζ, ζ, ζ)": {"ζ = 0": [-59, -54, -54, 0, 0, 0, 139, 139, 162, 186, 186, 230, 230, 231, 233, 332, 342, 342, 380, 380, 547, 547, 637, 666], "ζ = 1/8*": [-52, -43, -43, 42, 42, 53, 141, 141, 159, 186, 186, 227, 227, 227, 237, 331, 334, 334, 391, 391, 543, 543, 641, 668], "ζ = 1/4*": [-17, 29, 29, 79, 79, 103, 146, 146, 152, 188, 188, 217, 219, 219, 242, 321, 321, 326, 413, 413, 531, 531, 648, 672], "ζ = 3/8*": [52, 62, 62, 100, 100, 143, 145, 159, 159, 190, 190, 202, 209, 209, 246, 308, 308, 321, 440, 440, 511, 511, 655, 677], "ζ = 1/2": [65, 74, 74, 104, 104, 138, 176, 178, 178, 179, 179, 181, 207, 207, 248, 302, 302, 319, 458, 458, 496, 496, 658, 679]}}, "density_of_states": {"bin_width_cm-1": 40, "percent_of_modes": [2, 8, 10, 12, 19, 11, 0, 4, 8, 2, 3, 3, 3, 6, 0, 2, 6, 0], "percent_imaginary": 2.0}, "mean_frequency_cm-1": null, "zero_point_energy_meV_per_atom": null, "vibrational_entropy_J_per_K_mol_atoms": null, "isochoric_heat_capacity_J_per_K_mol_atoms": null}, "structure": {"cell": {"a": 8.011}, "sites": [["In", "4a", 0, 0, 0], ["V", "4b", 0.5, 0.5, 0.5], ["F", "24e", 0.258, 0, 0]], "relaxed_in": "r²SCAN+U (U = 1 eV on V)", "starting_structure": "a calculated one from the Alexandria database"}, "ground_state": {"method": "r²SCAN+U", "program": "our DFT code", "energy_above_hull_meV_per_atom": 24, "magnetic_order": "ferromagnetic", "kind_of_order_is_decided_in_this_method": false}, "notes_on_the_results": {"notes": ["Those differ slightly, which adds to the error of any difference between the runs, and can by itself fail a check.", "There are imaginary modes at 2 of the 4 wavevectors that were calculated. The lowest calculated mode is 59i cm⁻¹ at Γ. It has 100% of its kinetic energy on F. F moves furthest. So the crystal would distort at 0 K, unless zero-point motion prevents it. Heat can make such a structure stable, which harmonic phonons can't show.", "The optical frequencies at Γ are without the shift of the longitudinal modes, which takes none above the highest.", "The sums over the modes don't count as values, since they need every mode to be real. With every imaginary mode, which is 2.0% of all, taken as a real one of the same size, the sums over the zone give a mean frequency of 266 cm⁻¹, a zero-point energy of 49.5 meV per atom, and at 298 K an entropy of 27.2 and a heat capacity of 21.1 J/(K·mol of atoms). The lowest gap in the spectrum runs from 248 to 290 cm⁻¹.", "The forces are those of its calculated ferromagnetic order at 0 K.", "Its d or f orbitals are ordered, and how its modes split depends on which of their states the search found.", "The remaining notes are on the crystal's structure and ground state.", "The magnetic order is undecided, since the lowest states are too close to rank with confidence.", "The gap depends on the order: in r²SCAN+U and on the same k-points, another state, with opposed spins and no net moment, has a gap that is 0.10 eV wider."]}, "run_times": {"this_property": ["Our DFT code, r²SCAN+U single point (8 atoms, 6×6×6 k-mesh, spin-polarised): 15 s on 4 vCPUs (AMD EPYC).", "Our DFT code, r²SCAN+U single point, 28 runs (spin-polarised): from 17 s (8 atoms, 6×6×6 k-mesh) to 57 s (16 atoms, 108 k-points) on 16 vCPUs (AMD EPYC), summing to 17 min.", "Our DFT code, PBEsol+U single point (8 atoms, 4×4×4 k-mesh, spin-polarised): 6 s on 4 vCPUs (AMD EPYC).", "Our DFT code, PBEsol+U search for the lowest filling of the orbitals, 3 runs (8 atoms, 3×3×3 k-mesh, spin-polarised, light settings): 5 to 30 s each on 4 vCPUs (AMD EPYC), summing to 58 s.", "Our DFT code, PBEsol+U single point, 7 runs (8 atoms, spin-polarised): from 6 s (48 k-points, light settings) to 11 s (72 k-points) on 4 vCPUs (AMD EPYC), summing to 60 s.", "Our DFT code, PBEsol+U relaxation, 2 runs (8 atoms, spin-polarised): 32 s (72 k-points, 9 steps) and 52 s (4×4×4 k-mesh, 20 steps) on 4 vCPUs (AMD EPYC).", "Our DFT code, PBEsol+U relaxation, 2 runs (8 atoms, spin-polarised): 11 s (100 k-points, 6 steps) and 11 s (7×7×7 k-mesh, 2 steps) on 16 vCPUs (AMD EPYC).", "Our DFT code, PBEsol+U single point with band energies, 2 runs (8 atoms, 7×7×7 k-mesh, spin-polarised): 11 s (bands at 28 k-points) and 15 s (bands at 262 k-points) on 16 vCPUs (AMD EPYC).", "Our DFT code, PBEsol+U DFPT permittivity and Born charges with their ground state (8 atoms, 5×5×5 k-mesh, 6×6×6 k-mesh for the field's response in a reduced basis, 8×8×8 k-mesh for the sum of the electric susceptibility, spin-polarised): 1.7 min on 16 vCPUs (AMD EPYC).", "phonopy, phonon spectrum and thermal properties from given force constants (8 atoms): 2 s on 4 vCPUs (AMD EPYC).", "phonopy, phonon density of states from given force constants (8 atoms): 1 s on 4 vCPUs (AMD EPYC).", "phonopy, phonon dispersion from given force constants (8 atoms): 1 s on 4 vCPUs (AMD EPYC).", "Together these used 5.5 vCPU-hours."]}}